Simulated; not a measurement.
{"formula": "C8H22N8NiO10", "space_group": "P-1", "property": "orbital make-up of the electronic states", "method": {"name": "r²SCAN+rVV10, with Löwdin's projections of the states", "program": "our DFT code", "known_error": "In our tests on 61 crystals, our DFT code and VASP agreed within 0.05 eV on a centre and 1 point on a share nine times in ten, but another choice of orbitals often changes a share by 10 to 60% of itself, and typically moves a centre by 0.1 eV, or by 0.3 for an early metal's d and 0.7 for a metal's p."}, "notes": ["Our DFT code projects the states on free atoms' orbitals, made orthogonal by Löwdin's method, and our own script averages over energy, so counts and shares are approximate.", "A shell's centre is the mean energy of the middle 80% of its filled states, over all its element's atoms, and its marks are the means around their 10% and 90% points. Its count includes its share of the bonds, so a formally empty shell has one too.", "Energies are from the valence-band top, and states are counted down to −12 eV. A shell may have gaps between its marks, so its centre is a mean and needn't be a level. Weight in a distant band can pull a mark far out, and the centre too.", "The shares of the highest filled and the lowest empty state are means over any states that are degenerate with them. Those within 0.3 eV can differ, since a flatter band nearby can outweigh that state.", "The rest of the states lies in shells that aren't named, such as most elements' outer s, or in no orbital, as between the atoms. Most metals' empty p shells aren't projected on, so their neighbours' counts and shares take in part of that weight.", "The remaining notes are on the crystal's structure and ground state.", "Without a U, the gap in r²SCAN+rVV10 of a compound with moments on an open d shell can be several times too narrow.", "r²SCAN+rVV10 can choose the wrong magnetic order, or give one to a crystal that really has none."], "caution": "Some of these results are doubtful; see the notes after them.", "structure": {"cell": {"a": 6.792, "b": 7.148, "c": 9.449, "alpha": 103.9, "beta": 102.96, "gamma": 111.9}, "sites": [["Ni", "1a", 0, 0, 0], ["C", "2i", 0.1179, 0.2598, 0.5621], ["C", "2i", 0.197, 0.7368, 0.1198], ["C", "2i", 0.2493, 0.7877, 0.8586], ["C", "2i", 0.3057, 0.7209, 0.9971], ["O", "2i", 0.1068, 0.8624, 0.1438], ["O", "2i", 0.1268, 0.8843, 0.8468], ["O", "2i", 0.2117, 0.6254, 0.2029], ["O", "2i", 0.2931, 0.2859, 0.1054], ["O", "2i", 0.3343, 0.7454, 0.7573], ["N", "2i", 0.0807, 0.7379, 0.4622], ["N", "2i", 0.2143, 0.2752, 0.4521], ["N", "2i", 0.2283, 0.2502, 0.6933], ["N", "2i", 0.3997, 0.2274, 0.4649], ["H", "2i", 0.136, 0.7074, 0.3705], ["H", "2i", 0.1069, 0.2373, 0.3428], ["H", "2i", 0.1642, 0.7382, 0.5668], ["H", "2i", 0.143, 0.2066, 0.7648], ["H", "2i", 0.2845, 0.5561, 0.9527], ["H", "2i", 0.2777, 0.4169, 0.151], ["H", "2i", 0.3673, 0.2281, 0.6939], ["H", "2i", 0.3509, 0.0908, 0.3733], ["H", "2i", 0.4344, 0.2941, 0.1695], ["H", "2i", 0.4888, 0.8166, 0.0588], ["H", "2i", 0.526, 0.3491, 0.4537]], "relaxed_in": "r²SCAN+rVV10", "starting_structure": "a measured one from the Crystallography Open Database"}, "values": {"filled_shells": {"Ni 3d": {"electrons_per_atom": 8.2, "centre_eV": -1.07, "lower_mark_eV": -4.2, "upper_mark_eV": -0.1}, "C 2p": {"electrons_per_atom": 2.1, "centre_eV": -6.36, "lower_mark_eV": -9.3, "upper_mark_eV": -3.0}, "O 2p": {"electrons_per_atom": 4.8, "centre_eV": -4.06, "lower_mark_eV": -8.2, "upper_mark_eV": -1.4}, "N 2p": {"electrons_per_atom": 4.0, "centre_eV": -5.67, "lower_mark_eV": -10.1, "upper_mark_eV": -1.3}, "H 1s": {"electrons_per_atom": 0.5, "centre_eV": -7.49, "lower_mark_eV": -10.3, "upper_mark_eV": -3.7}}, "shares_within_0.3_eV_of_the_valence_band_top_percent": {"Ni 3d": 73, "O 2p": 24, "C 2p": 1, "N 2p": 1, "the rest": 1}, "shares_within_0.3_eV_of_the_conduction_band_bottom_percent": {"Ni 3d": 81, "O 2p": 12, "C 2p": 2, "H 1s": 1, "the rest": 4}, "shares_of_the_highest_filled_state_percent": {"O 2p": 54, "Ni 3d": 42, "C 2p": 1, "N 2p": 1, "the rest": 3}, "shares_of_the_lowest_empty_state_percent": {"Ni 3d": 83, "O 2p": 9, "H 1s": 2, "C 2p": 1, "the rest": 5}, "other_spins_edge_below_the_valence_band_top_eV": 0.02, "other_spins_edge_above_the_conduction_band_bottom_eV": 0.76, "top_and_bottom_have_opposite_spins": true}, "ground_state": {"method": "r²SCAN+rVV10", "program": "our DFT code", "energy_above_hull_meV_per_atom": 110, "magnetic_order": "ferromagnetic", "kind_of_order_is_decided_in_this_method": false}, "notes_on_the_results": {"notes": ["What a shell has below the lowest energy that is counted, as in the 2s bands of N, O and F, is left out, so its count can be short. That limit may run through a band here, so the marks and centres of N 2p and H 1s may depend on it.", "The remaining notes are on the crystal's structure and ground state.", "The magnetic order is undecided, since the lowest states are too close to rank with confidence."]}, "run_times": {"this_property": ["Our DFT code, r²SCAN+rVV10 single point with density of states (49 atoms, 60 k-points, 630-point k-mesh for the density of states, spin-polarised): 5.2 min on 16 vCPUs (AMD EPYC)."]}}